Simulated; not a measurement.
{"formula": "HfO2", "space_group": "P2_1/c", "property": "dielectric response", "method": {"name": "r²SCAN perturbation theory, at 0 K", "program": "dft", "known_error": "In our tests against measurements, in r²SCAN, electronic permittivities under 5, in transition metals' compounds, were typically 10% off (4 crystals), and static ones under 20 were 4% off (85, mostly measured at room temperature)."}, "notes": ["The indices and the reflectance, at normal incidence, hold well below the gap and above the vibrations, and the polarisability is by Clausius and Mossotti's relation. A single permittivity is a mean over directions, and the single index and the reflectance follow from the mean electronic permittivity. The principal indices are listed lowest first, and the birefringence is their spread.", "Tensors have x along a and y in the plane of a and b, and a Born tensor is that of the atom at its site's listed position, with a row for each direction of the field. An element's sites are numbered in the structure's order.", "The listed frequencies are harmonic, at Γ and transverse, with each degenerate set given once. Stability away from Γ wasn't calculated.", "The values leave out spin–orbit coupling.", "The remaining notes are on the crystal's structure and ground state.", "The gap in r²SCAN is typically 20 to 30% too narrow, by our tests."], "structure": {"cell": {"a": 5.114, "b": 5.181, "c": 5.296, "beta": 99.49}, "sites": [["Hf", "4e", 0.2238, 0.0419, 0.2919], ["O", "4e", 0.0521, 0.7424, 0.5214], ["O", "4e", 0.4302, 0.1665, 0.6558]], "relaxed_in": "r²SCAN", "starting_structure": "a measured one from the Crystallography Open Database"}, "values": {"static_permittivity": 17.7, "electronic_permittivity": 4.54, "ionic_permittivity": 13.1, "refractive_index": 2.13, "principal_refractive_indices": [2.078, 2.152, 2.162], "birefringence": 0.083, "reflectance_below_the_gap": 0.13, "electronic_polarisability_Å3_per_formula_unit": 4.47, "static_permittivity_tensor": [[19.8, 0, 1.4], [0, 18.3, 0], [1.4, 0, 15.0]], "electronic_permittivity_tensor": [[4.62, 0, 0.12], [0, 4.63, 0], [0.12, 0, 4.37]], "born_charges_e": [{"site": "Hf", "mean": 5.14, "tensor": [[5.31, 0.35, 0.22], [0.14, 5.3, -0.16], [0.23, -0.33, 4.8]]}, {"site": "O1", "mean": -2.55, "tensor": [[-2.38, 0.14, 0], [0.19, -2.72, 0.35], [-0.05, 0.41, -2.55]]}, {"site": "O2", "mean": -2.59, "tensor": [[-2.93, 1.05, -0.22], [1.26, -2.58, -0.65], [-0.18, -0.66, -2.26]]}], "infrared_active_frequencies_cm-1": [130, 181, 227, 248, 256, 312, 328, 341, 385, 407, 501, 510, 598, 655, 731], "permittivity_that_each_adds": [0.02, 0.17, 1.79, 0.06, 1.49, 3.52, 1.38, 1.55, 1.31, 0.89, 0.26, 0.4, 0.17, 0.0, 0.13], "other_optical_frequencies_cm-1": [113, 130, 131, 146, 165, 242, 255, 319, 337, 378, 395, 494, 514, 548, 569, 630, 662, 770], "highest_polar_longitudinal_frequency_cm-1": 804}, "measured": ["The measured highest Raman-active phonon that isn't an LO mode is 773 cm⁻¹, by Raman scattering, on a single crystal (quoted by Zhao and Vanderbilt, arXiv:cond-mat/0202454, 2002).", "The measured static permittivity is 18.3, on a film (quoted by Kukli et al., Materials, 2022).", "A measured frequency includes anharmonicity, which a harmonic one leaves out, and a mode that the measurement doesn't see can lie higher.", "A static permittivity can change greatly with temperature where a phonon is soft.", "Measured on HfO2 (phase not stated): electronic permittivity 4 (from refractive index squared).", "Measured on HfO2 (phase not stated): electronic permittivity 4 (refractive index squared).", "Measured: highest zone-centre phonon 774 cm⁻¹ (monoclinic, highest Raman-active mode, Raman spectroscopy).", "Measured: highest zone-centre phonon 773 cm⁻¹ (Raman scattering).", "Measured on HfO2 (monoclinic, P21/c): refractive index 2.01 (film, at 550 nm, spectroscopic ellipsometry).", "Measured on HfO2 (monoclinic, P21/c): refractive index 2.03 (film, at 550 nm, spectroscopic ellipsometry).", "Measured: static permittivity 17 (monoclinic).", "Measured: static permittivity 18 (monoclinic, 298 K, approximate)."], "ground_state": {"method": "r²SCAN", "program": "dft", "energy_above_hull_meV_per_atom": 0, "magnetic_order": "none"}, "notes_on_the_results": {"notes": ["Of the 13.1 that the ions add to the mean permittivity, 3.52 comes from the vibration at 312 cm⁻¹ (kinetic energy 89% O and 11% Hf), 1.79 from that at 227 cm⁻¹ (92% O) and 1.55 from that at 341 cm⁻¹ (94% O). The lowest vibration that adds 0.1 or more is at 181 cm⁻¹ (98% Hf), and adds 0.17. The polar vibrations' mean frequency, weighted by what each adds and taken over inverse squares, is 302 cm⁻¹.", "The lowest optical vibration's kinetic energy is 77% O and 23% Hf, and the highest one's 99% O.", "The structure's symmetry forbids piezoelectricity."]}, "run_times": {"this_property": ["r²SCAN DFPT Γ-point phonons, permittivity and Born charges with their ground state (12 atoms, 72 k-points, 288-point k-mesh for the field's response in a reduced basis): 3.8 min on 16 vCPUs (AMD EPYC)."]}}